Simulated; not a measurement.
{"property": "how strain changes a hop's barrier", "host": "rutile SnO2", "formula": "SnO2", "defect": "S on a site of O paired with a vacancy of O", "symbol": "S_O–v_O", "method": "Plane-wave PAW DFT, in a supercell of 120 sites with one k-point away from Γ, Gaussian smearing of 0.01 eV and no symmetry, at 0 K and without vibrations, dispersion or spin–orbit coupling. The starts are the lowest form and the highest saddle of the lowest path for long-range travel that a search with elastic bands had found in r²SCAN, without strain and with an older build. That path keeps the vacancy within 4.7 Å of the guest. r²SCAN relaxed the atoms to 0.005 eV/Å without strain, and to 0.01 at each strain of the series. The saddle, to twice those forces, came from a minimum-mode search that tested its curvature and order once but not its ends, and was mostly followed by relaxations across that mode and our own Newton steps along it. HSE06 and PBEsol each moved the atoms again, without strain. Each method has its own lattice and elastic constants, and its cutoff's middle is 570 eV in r²SCAN, 510 eV in HSE06 and 510 eV in PBEsol. Each relaxed cell was searched for lower electronic states. A strained one starts from the unstrained structure and magnetic order, so another form may come lower under strain. Dipoles come from the stress less the perfect supercell's, averaged over the defect's own symmetry. Charged formation energies have Kumagai and Oba's correction, with r²SCAN's static permittivity and its slope in the strain. Their dipoles take the band edge's own slope, in place of the program's estimated offset. A barrier is a plain difference of energies.", "known_error": "This kind missed its check against measurements. The main methods missed five measured migration volumes, all small, by 93% of their mean size on average. Only one was in a host with a gap, germanium, where r²SCAN has the right sign but over twice the size. No saddle's anisotropy was checked. A migration volume can depend on the supercell's size, mostly in oxides and Ge. In r²SCAN a larger supercell changed 13 of 77 migration volumes by over 10% and 0.5 Å³, with a median of 19% among those. Ten of them were among the 32 in oxides, and two among the five in Ge.", "definitions": "Strain and stress are positive in tension. The conventional cell's a lies along x and its b in the plane of x and y, and tensors are listed as xx, yy, zz, yz, xz and xy. The elastic dipole is minus the formation energy's slope in the strain, with the atoms' chemical potentials fixed. The relaxation volume is that energy's slope in the pressure, where 1 Å³ is 6.24 meV/GPa. It's the crystal's change of volume at a fixed number of sites. An atom's listed neighbours are only its nearest, and may leave out bonds that are over about a tenth longer. So these volumes and the series leave out the new site that a vacancy's atom may take elsewhere, which its formation volume and enthalpy would include. A charged defect's values depend on where its electrons go, and have the Fermi level tied to the valence band's top unless they name the conduction band. Where a strain splits either edge, dipoles and slopes take its mean. The barrier is the saddle's energy over the lowest form's, which needn't lie beside it, and leaves out the defect's formation. The migration dipole is the saddle's less the mean over the lowest form's orientations, and a positive migration volume means that pressure raises the barrier. Under biaxial strain the crystal is a film on the named plane with a free face, and under uniaxial stress a bar along the named direction with free sides, both by linear elasticity. Slopes are for the printed orientation under each equivalent plane or direction. The series takes at each sign the one that lowers the energy most, as if the defect could turn, and does so for the form and the saddle separately, so it gives the easiest copy of this hop, which needn't be enough for long-range travel. The barrier's slopes hold only while a strain splits the lowest form's orientations by less than kT.", "notes": ["Another saddle on the path lay within 0.15 eV of this one, and could become the highest under strain.", "Another path's top lay within 0.15 eV of this saddle, and could come lower under strain.", "This charge needn't be the stable one at a given Fermi level.", "Without strain, one such path runs only along one line, or any equivalent one, and the search found none as low that spreads further."], "host_crystal": {"space_group": "P4_2/mnm", "a_b_c_Å": {"r²SCAN": [4.76, 4.76, 3.201], "HSE06": [4.755, 4.755, 3.188], "PBEsol": [4.769, 4.769, 3.212]}, "volume_per_atom_Å3": {"r²SCAN": 12.08, "HSE06": 12.01, "PBEsol": 12.18}, "bulk_modulus_GPa": {"r²SCAN": 203, "HSE06": 206, "PBEsol": 187}, "elastic_constants_in_r²SCAN_GPa": {"C11": 255, "C12": 174, "C13": 152, "C33": 437, "C44": 100, "C66": 205}, "band_gap_eV": {"r²SCAN": 1.78, "HSE06": 2.94, "PBEsol": 0.92}, "gap_under_pressure_meV_per_GPa": {"r²SCAN": 53.5, "HSE06": 55.0, "PBEsol": 53.6}}, "lowest_form": {"charge": 2, "net_spin_μB": 0, "structure_in_r²SCAN": {"point_group_within_0.1_Å": "1", "in_words": "One S has 3 Sn at 2.33 to 2.47 Å and 3 O at 2.73 to 2.79 Å, and lies 0.80 Å from a site of O, which in the perfect crystal has 3 neighbours at a mean 2.06 Å. A site of O, which in the perfect crystal has 3 neighbours at a mean 2.06 Å, is empty, with 3 Sn at 2.27 to 2.38 Å from its middle. The host's other largest moves are Sn by 0.39 Å.", "nearest_atoms_Å": ["S 0.02 -0.89 -0.69", "Sn -1.09 1.91 2.41", "Sn -1.05 1.88 -1.08", "Sn 1.80 -0.64 0.80", "Sn 1.53 -0.46 -2.56", "Sn -1.09 -3.09 -0.89", "O 0.03 1.04 -2.61", "O 2.48 0.38 -0.88", "O -2.03 -2.15 0.73"]}, "Bader_charges_and_volumes_in_r²SCAN": "S -0.88 e and 21.9 Å³; the perfect host's O -1.31 e and 13.2 Å³; the perfect host's Sn +2.63 e and 9.9 Å³", "elastic_dipole_eV": {"r²SCAN": [15.2, 11.9, 21.2, -3.5, 1.6, -0.3], "HSE06": [15.7, 12.4, 21.6, -3.5, 1.5, -1.0], "PBEsol": [13.4, 10.6, 19.5, -3.1, 1.4, -0.8]}, "relaxation_volume_Å3": {"r²SCAN": 11.8, "HSE06": 12.0, "PBEsol": 11.4}, "relaxation_volume_with_the_Fermi_level_at_the_conduction_band_Å3": {"r²SCAN": 28.9, "HSE06": 29.6, "PBEsol": 28.6}}, "saddle": {"charge": 2, "net_spin_μB": 0, "structure_in_r²SCAN": {"point_group_within_0.1_Å": "1", "in_words": "One S has 3 Sn at 2.34 to 2.36 Å and 1 O at 2.68 Å, and lies 0.39 Å from a site of O, which in the perfect crystal has 3 neighbours at a mean 2.06 Å. One O lies between the sites, with 1 Sn at 1.99 Å and 1 Sn at 2.29 Å. A site of O, which in the perfect crystal has 3 neighbours at a mean 2.06 Å, is empty, with 3 Sn at 2.12 to 2.25 Å from its middle. A site of O, which in the perfect crystal has 3 neighbours at a mean 2.06 Å, is empty, with 1 Sn at 2.03 Å and 2 Sn at 2.21 to 2.27 Å from its middle.", "nearest_atoms_Å": ["S -1.53 -0.76 -0.52", "O 0.83 0.35 0.11", "Sn -0.81 0.69 1.20", "Sn 1.51 -1.69 -0.68", "Sn 1.73 2.86 -0.56", "Sn -0.86 0.45 -2.41", "Sn 1.68 -1.99 2.73", "Sn -3.45 -2.10 -0.61"]}, "Bader_charges_and_volumes_in_r²SCAN": "S -0.88 e and 20.7 Å³; O -1.25 e and 14.5 Å³", "elastic_dipole_eV": {"r²SCAN": [16.6, 6.4, 27.2, 2.9, 1.3, 13.0], "HSE06": [17.3, 7.1, 27.8, 2.9, 1.5, 13.3], "PBEsol": [14.5, 5.3, 24.4, 2.6, 1.2, 11.4]}, "relaxation_volume_Å3": {"r²SCAN": 11.3, "HSE06": 11.5, "PBEsol": 10.6}, "relaxation_volume_with_the_Fermi_level_at_the_conduction_band_Å3": {"r²SCAN": 28.4, "HSE06": 29.2, "PBEsol": 27.8}}, "hop": {"largest_moves_between_its_ends": "O by (-0.7, 2.4, -1.6) Å", "barrier_eV": {"r²SCAN": 2.23, "HSE06": 2.31, "PBEsol": 2.02}, "migration_dipole_eV": {"r²SCAN": [3.0, -7.1, 6.0, 2.9, 1.3, 13.0], "HSE06": [3.2, -6.9, 6.2, 2.9, 1.5, 13.3], "PBEsol": [2.6, -6.7, 5.0, 2.6, 1.2, 11.4]}, "migration_volume_Å3": {"r²SCAN": -0.5, "HSE06": -0.4, "PBEsol": -0.8}, "slopes_of_the_barrier": {"meV_per_%_of_biaxial_strain": {"(0 0 1)": {"r²SCAN": 82, "HSE06": 80, "PBEsol": 76}}, "meV_per_%_of_strain_under_uniaxial_stress": {"[1 0 0]": {"r²SCAN": -65, "HSE06": -64, "PBEsol": -60}, "[0 1 0]": {"r²SCAN": 98, "HSE06": 97, "PBEsol": 90}}}, "classical_rates_with_an_assumed_prefactor_of_1e13_per_s": {"at_400_°C": {"log10_of_hops_per_s": {"r²SCAN": -3.7, "HSE06": -4.3, "PBEsol": -2.1}, "factor_at_1_GPa_of_pressure": {"r²SCAN": 1.1, "HSE06": 1.0, "PBEsol": 1.1}, "range_of_the_methods_in_decades": 2.1}}}, "agreement_of_the_methods": "Each of the defect's volumes and slopes has 3 methods. Of the 8 that aren't close to zero, they agree on every sign, and their range is a median 7% of the largest size.", "series_in_r²SCAN": {"hydrostatic_pressure": {"volume_change_%": [-1.5, 0.0, 1.5], "pressure_GPa": [3.18, 0.0, -2.92], "lowest_form": {"mean_distance_from_S_to_its_3_nearest_Sn_Å": [2.411, 2.416, 2.421], "mean_distance_from_an_empty_site_of_O_to_its_neighbours_Å": [2.288, 2.308, 2.328]}, "saddle": {"mean_distance_from_S_to_its_3_nearest_Sn_Å": [2.338, 2.347, 2.355], "mean_distance_from_an_empty_site_of_O_to_its_neighbours_less_any_that_has_left_its_site_Å": [2.163, 2.18, 2.197]}, "barrier_eV": [2.218, 2.229, 2.236]}, "biaxial_strain_on_(0 0 1)": {"strain_%": [-2.0, -1.0, 0.0, 1.0, 2.0], "stress_GPa": [-6.9, -3.34, 0.0, 3.11, 6.0], "volume_change_per_unit_strain": 1.31, "lowest_form": {"mean_distance_from_S_to_its_3_nearest_Sn_Å": [2.41, 2.412, 2.416, 2.42, 2.426], "mean_distance_from_an_empty_site_of_O_to_its_neighbours_Å": [2.278, 2.293, 2.308, 2.323, 2.338]}, "saddle": {"mean_distance_from_S_to_its_3_nearest_Sn_Å": [2.336, 2.341, 2.347, 2.352, 2.358], "mean_distance_from_an_empty_site_of_O_to_its_neighbours_less_any_that_has_left_its_site_Å": [2.163, 2.171, 2.18, 2.189, 2.199]}, "barrier_eV": [2.04, 2.141, 2.229, 2.304, 2.362]}, "uniaxial_stress_along_[1 0 0]_unless_another_is_named": {"strain_%": [-1.0, 0.0, 1.0], "stress_GPa": [-1.27, 0.0, 1.29], "volume_change_per_unit_strain": 0.26, "lowest_form": {"direction": ["[0 1 0]", null, "[1 0 0]"], "mean_distance_from_S_to_its_3_nearest_Sn_Å": [2.419, 2.416, 2.421], "mean_distance_from_an_empty_site_of_O_to_its_neighbours_Å": [2.302, 2.308, 2.308]}, "saddle": {"direction": ["[0 1 0]", null, "[1 0 0]"], "mean_distance_from_S_to_its_3_nearest_Sn_Å": [2.346, 2.347, 2.349], "mean_distance_from_an_empty_site_of_O_to_its_neighbours_less_any_that_has_left_its_site_Å": [2.177, 2.18, 2.181]}, "barrier_eV": [2.157, 2.229, 2.191]}}, "run_times": ["r²SCAN relaxation and search for lower states of the perfect supercell, in the DFT code (120 atoms): 69 s on 8 vCPUs (AMD EPYC).", "r²SCAN relaxation and search for lower states, in the DFT code (119 atoms): 139 s on 8 vCPUs (AMD EPYC 9755).", "r²SCAN relaxations and searches for lower states under strain of the perfect supercell, in the DFT code, 4 runs (120 atoms): 148 to 257 s each on 8 vCPUs (AMD EPYC, Intel Xeon).", "r²SCAN relaxations and searches for lower states under strain, in the DFT code (119 atoms): 1,122 s on 8 vCPUs (AMD EPYC 9755).", "r²SCAN saddle search and search for lower states, in the DFT code (119 atoms): 508 s on 8 vCPUs (AMD EPYC 9755).", "r²SCAN saddle searches and searches for lower states under strain, in the DFT code (119 atoms): 1,219 s on 8 vCPUs (AMD EPYC 9755).", "HSE06 relaxation and search for lower states of the perfect supercell, in the DFT code (120 atoms): 27 s on one H200.", "HSE06 relaxation and search for lower states, in the DFT code (119 atoms): 30 s on one H100.", "HSE06 saddle search and search for lower states, in the DFT code (119 atoms): 28 s on one H100.", "PBEsol relaxation and search for lower states of the perfect supercell, in the DFT code (120 atoms): 44 s on 8 vCPUs (AMD EPYC).", "PBEsol relaxation and search for lower states, in the DFT code (119 atoms): 91 s on 8 vCPUs (AMD EPYC 9755).", "PBEsol saddle search and search for lower states, in the DFT code (119 atoms): 104 s on 8 vCPUs (AMD EPYC 9755)."]}